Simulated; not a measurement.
{"formula": "NaPO3", "space_group": "P-1", "property": "point defect", "of": {"defect": "F on O's site", "site": ["O", "2i", 0.1271, 0.7334, 0.5099]}, "method": {"name": "HSE06 supercell at one k-point, with the atoms held where r²SCAN left them after a search in PBEsol, and corrected for its size", "program": "VASP 6.6.1, with our DFT code for the band gap and the permittivities, and pydefect 0.10.1 for the correction"}, "notes": ["Only the nearest neighbours are listed, so longer bonds may be left out.", "The remaining notes are on the crystal's structure and ground state.", "The gap in r²SCAN is typically 20 to 30% too narrow, by our tests."], "caution": "Some of these results are doubtful; see the notes after them.", "values": {"host_band_gap_eV": 7.2, "stable_charges": [1, -1], "transition_levels": [{"charges": "+1/-1", "above_valence_band_eV": 4.51, "below_conduction_band_eV": 2.7}]}, "structure": {"cell": {"a": 7.017, "b": 7.066, "c": 7.832, "alpha": 93.61, "beta": 103.12, "gamma": 90.01}, "sites": [["Na", "2i", 0.0551, 0.2516, 0.2799], ["Na", "2i", 0.256, 0.4769, 0.0148], ["Na", "2i", 0.4215, 0.7434, 0.7017], ["P", "2i", 0.0405, 0.7369, 0.3187], ["P", "2i", 0.2806, 0.9461, 0.1162], ["P", "2i", 0.3792, 0.2644, 0.6784], ["O", "2i", 0.0431, 0.5623, 0.2016], ["O", "2i", 0.1271, 0.7334, 0.5099], ["O", "2i", 0.132, 0.9133, 0.2424], ["O", "2i", 0.1772, 0.1839, 0.7105], ["O", "2i", 0.2424, 0.8062, 0.962], ["O", "2i", 0.2755, 0.1541, 0.0956], ["O", "2i", 0.3658, 0.2694, 0.4873], ["O", "2i", 0.4415, 0.4381, 0.7968], ["O", "2i", 0.4893, 0.9124, 0.247]], "relaxed_in": "r²SCAN", "starting_structure": "a calculated one from the Materials Project"}, "ground_state": {"method": "r²SCAN", "program": "our DFT code", "energy_above_hull_meV_per_atom": 0, "magnetic_order": "none"}, "notes_on_the_results": {"notes": ["Charges from +1 to −1 were calculated, in a supercell of 90 atoms whose images lie 10.0 Å apart. There, at one mean-value k-point, away from Γ, VASP relaxed 13 defect structures with PBEsol, and then, with r²SCAN, the best at each charge that the defect held. A relaxation stops, often at its first step in the second functional, once it is predicted to gain under 4 meV more in the first or 8 meV in the second, and that gain is counted. One that runs out of steps may have up to 50 meV left. The size correction (after Kumagai and Oba) uses a static permittivity of 4.6 to 5.8 by axis. Of three sites it is on the one that is lowest at a charge of +1, by 0.13 and 1.32 eV in PBEsol. Its other charges were started only there, and on another site its levels may differ. Of the nine sites that O has, only three were calculated.", "VASP then ran HSE06 on three of the defect's structures and on the perfect cell, with the atoms held. Those are the states that were stable in r²SCAN or might become so, and the hybrid hasn't tested any other charge. The valence-band top is the perfect cell's highest level, moved by r²SCAN's step from its k-point to the true top, and the gap of 7.2 eV is HSE06's by our DFT code.", "As the Fermi level rises through the gap, the defect's charge goes from +1 to −1. (+1/−1) lies 4.51 eV above the valence-band top and 2.70 eV below the conduction-band bottom. It takes more than one electron at once (negative U), and there the charge 0 lies 0.54 eV higher.", "Counting from the valence-band top, the study from r²SCAN's energies, in the same gap, has (+1/−1) at 4.39 eV.", "At a charge of +1, it has 1 P at 1.58 Å and 1 Na at 2.44 Å, where O had 1 P at 1.48 Å and 2 Na at 2.26 to 2.30 Å (of which 1 Na is now 2.64 Å away). At a charge of −1, it has 3 Na at 2.18 to 2.53 Å and 1 P at 2.46 Å, where O had 1 P at 1.48 Å and 2 Na at 2.26 to 2.30 Å, and lies 1.4 Å off the site.", "HSE06 often makes so wide a gap too narrow, by a few tenths of an eV or, in the widest, by over 2 eV, so levels may lie further from one edge or both than is given, and one just inside the true gap may be missed."], "on_the_method": {"known_error": "Twenty donors' levels were 0.13 eV from measured ones on average, but the eight deeper than 0.1 eV were 0.3 off and the worst 1.2."}}, "run_times": {"this_property": ["Our DFT code, r²SCAN single point (30 atoms, 24 k-points): 26 s on 4 vCPUs (Intel Xeon Platinum 8259CL).", "Our DFT code, HSE06 single point with band energies (30 atoms, 18 k-points, bands at 1 k-point): 1.8 min on 16 vCPUs (AMD EPYC).", "Our DFT code, r²SCAN single point with band energies (30 atoms, 48 k-points, bands at 4 k-points): 10 s on 16 vCPUs (AMD EPYC).", "Our DFT code, r²SCAN DFPT Γ-point phonons, permittivity and Born charges with their ground state (30 atoms, 24 k-points, further k-points of its own for the field's response): 53 s on 16 vCPUs (AMD EPYC).", "pydefect, finite-size charge corrections, 14 runs: 2 to 3 s each on 4 vCPUs (AMD EPYC), summing to 40 s.", "Its runs, timed or not, include those on the perfect crystal, and the semilocal search for the defect's structures."]}}